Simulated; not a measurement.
{"formula": "MgZn3Al", "space_group": "P2_1/m", "property": "optical response and colour of a metal", "method": {"name": "r²SCAN", "program": "dft", "known_error": "In our tests on 21 metals, its reflectance near 633 nm missed the measured one by 4 percentage points in the median, but by 19 to 28 in copper, TiN and AuAl₂, and in an earlier test by 38 in VN."}, "notes": ["The spectrum is that of independent particles, without local fields or spin–orbit coupling. The free electrons' damping isn't calculated, but taken as 0.1 eV. The transitions between bands are smeared by 0.1 eV, and their lifetimes, which would smooth peaks and dips, are left out.", "A reflectance is a flat surface's at normal incidence, and the colour is that of its mirror reflection in daylight. They and ε are means over polarisations. The film is free-standing and has that mean ε, and the sunlight is AM1.5G. The sphere is far smaller than the wavelength, and a value for a range is a mean over photon energy.", "The lowest plasmon is taken as the first energy at which ε₁ rises through zero with an ε₂ under 2, or under 5 if that zero is sharp. The strongest peak of energy loss can lie far higher. Over 8 eV ε₁ often grazes zero, so the plasmon can be many eV wide, and another zero could have counted. Its energy hasn't been tested against measurement."], "values": {"unscreened_plasma_energy_of_free_electrons_eV": 6.47, "least_unscreened_plasma_energy_over_polarisations_eV": 6.03, "polarisation_of_plasmon_and_onset": "in the direction in which the crystal conducts best", "lowest_plasmon_eV": 12.98, "interband_onset_eV": null, "reflectance_percent": {"450 nm": 82, "550 nm": 79, "633 nm": 76, "650 nm": 76}, "permittivity_at_633_nm": {"ε1": -27, "ε2": 41}, "interband_ε2": {"0.5 eV": 90, "0.75 eV": 78, "1 eV": 69, "1.25 eV": 59, "1.5 eV": 53, "2 eV": 40, "3 eV": 11, "5 eV": 1.9}, "plasmonic_quality_−ε1/ε2_at_633_nm": 0.64, "colour_CIELAB": {"L*": 91, "a*": -1, "b*": -2, "C*": 2}, "sunlight_absorbed_by_an_opaque_piece_percent": 22, "daylight_through_a_10_nm_film_percent": 8, "width_of_hyperbolic_range_eV": 0.0, "absorption_of_a_small_sphere_in_water_um2_per_um3": {"400 to 700 nm": 5.6, "700 to 1350 nm": 2.2}, "mean_interband_ε2_from_800_to_2500_nm": 69}, "structure": {"cell": {"a": 5.035, "b": 5.056, "c": 6.402, "beta": 91.84}, "sites": [["Mg", "2e", 0.1266, 0.25, 0.3733], ["Zn", "2e", 0.6341, 0.25, 0.5444], ["Zn", "4f", 0.3597, 0.0014, 0.813], ["Al", "2e", 0.9031, 0.25, 0.8991]], "relaxed_in": "r²SCAN", "starting_structure": "a calculated one from the Alexandria database"}, "ground_state": {"method": "r²SCAN", "program": "dft", "energy_above_hull_meV_per_atom": 68, "magnetic_order": "none"}, "notes_on_the_results": {"notes": ["The free electrons' plasma energy is 6.47 eV (7.1 perpendicular to the ab plane, 6.2 along b and 6.0 along a). The plasmon is given for light polarised in the direction in which the crystal conducts best. With the transitions between bands, the lowest plasmon lies at 12.98 eV, where that polarisation's ε₁ rises through zero and ε₂, with the free electrons' part, is 0.43.", "For light polarised in the direction in which the crystal conducts best, the ε₂ of the transitions between bands is already over 1 at 0.3 eV, the lowest energy that is looked at, so no onset is given. A clear window, in which it stays under 1 just above the plasmon, is looked for only where the plasmon lies under 5 eV.", "At 633 nm, depending on the polarisation, the reflectance runs from 74 to 78%, a contrast of 4 points.", "The absorption of a small sphere of it in water has no strong, clear peak between 0.5 and 5 eV, but rises to 67 μm² per μm³ by 5 eV. The sphere's plasmon needs ε₁ near −3.5 and a small ε₂."]}, "run_times": {"this_property": ["r²SCAN single point with independent-particle optics (10 atoms, 360 k-points, 180-point k-mesh for the optics, 100 bands, k·p interpolation between the k-points): 1.9 min on 4 vCPUs (AMD EPYC)."]}}